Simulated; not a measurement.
{"series": "The ions of Mo(CO)ₙ(NO), in the gas", "what_changes": "the number of CO ligands, n", "about": "These values are gathered from the members' own records, and the series may have further members that aren't given here. A pair of members is compared in the methods that have both. The methods disagree on it if two put it in opposite orders, each by more than any stated margin, and it's otherwise too close to tell if one is within that margin. Signs are counted likewise. A percentage is null where the mean size is within the margin. Agreement between methods doesn't show that they're right.", "quantities": [{"quantity": "the vertical ionisation energy, in eV", "methods_and_checks": ["Single points in PySCF, in a triple-zeta basis with diffuse functions (quadruple zeta for CCSD(T)), on ωB97X-D3(BJ) structures, with a shared spin–orbit shift and, unless the value is vertical, zero-point energy. A member may never have been made. The check that follows covers only the members that are marked as within it. On 24 measured vertical ionisation energies of transition metals' compounds (d⁰ and d¹⁰ halides and oxides, metallocenes and two carbonyls), ωB97M-V is off by a mean of 0.22 eV (2.3%), which passes the limit of 5% that was set beforehand, as do its trends."], "members": [{"member": "Mo(CO)(NO)", "note": "In ωB97M-V, Mo(CO)(NO)⁺ at the neutral's structure is a mixture of spins (⟨S²⟩ is 2.19, against 2.00 for a pure triplet), and no energy is corrected for that. The quartet of Mo(CO)(NO) lies too close to its doublet to be sure of its spin. Its own record has more doubts.", "ωB97M-V": 7.24, "PBE0-D3(BJ)": 7.39, "r²SCAN-D4": 7.46, "B2GP-PLYP-D3(BJ)": 7.4, "CCSD(T)": 7.47}, {"member": "Mo(CO)2(NO)", "note": "The double hybrid lies 0.67 eV outside the other functionals' range for this value. Either side may be wrong, as where one determinant describes a species badly. In the reference determinant of CCSD(T), Mo(CO)2(NO) is a mixture of spins (⟨S²⟩ is 0.92, against 0.75 for a pure doublet), which makes CCSD(T) and B2GP-PLYP-D3(BJ) less sure.", "ωB97M-V": 7.04, "PBE0-D3(BJ)": 7.21, "r²SCAN-D4": 7.21, "B2GP-PLYP-D3(BJ)": 6.37, "CCSD(T)": 6.96}], "agreement": {"margin": 0.05, "all methods": {"on_each_member's_sign": {"agree": 2, "disagree": 0}, "on_each_pair's_order": {"agree": 1, "disagree": 0}}, "PBE0-D3(BJ) against ωB97M-V": {"on_each_member's_sign": {"agree": 2, "disagree": 0}, "on_each_pair's_order": {"agree": 1, "disagree": 0}, "mean_difference": 0.16, "mean_absolute_difference_as_percent_of_the_mean_size": 2.2, "mean_absolute_difference_in_changes_between_members_as_percent_of_their_mean_size": 10.0}, "r²SCAN-D4 against ωB97M-V": {"on_each_member's_sign": {"agree": 2, "disagree": 0}, "on_each_pair's_order": {"agree": 1, "disagree": 0}, "mean_difference": 0.195, "mean_absolute_difference_as_percent_of_the_mean_size": 2.7, "mean_absolute_difference_in_changes_between_members_as_percent_of_their_mean_size": 25.0}, "B2GP-PLYP-D3(BJ) against ωB97M-V": {"on_each_member's_sign": {"agree": 2, "disagree": 0}, "on_each_pair's_order": {"agree": 1, "disagree": 0}, "mean_difference": -0.255, "mean_absolute_difference_as_percent_of_the_mean_size": 5.8, "mean_absolute_difference_in_changes_between_members_as_percent_of_their_mean_size": 415.0}, "CCSD(T) against ωB97M-V": {"on_each_member's_sign": {"agree": 2, "disagree": 0}, "on_each_pair's_order": {"agree": 1, "disagree": 0}, "mean_difference": 0.075, "mean_absolute_difference_as_percent_of_the_mean_size": 2.2, "mean_absolute_difference_in_changes_between_members_as_percent_of_their_mean_size": 155.0}}}, {"quantity": "the adiabatic ionisation energy, in eV", "methods_and_checks": ["Single points in PySCF, in a triple-zeta basis with diffuse functions (quadruple zeta for CCSD(T)), on ωB97X-D3(BJ) structures, with a shared spin–orbit shift and, unless the value is vertical, zero-point energy. A member may never have been made. Each ion has the lowest form that any start reached. Other isomers weren't searched for, and may lie lower. The check that follows covers only the members that are marked as within it. On 23 measured adiabatic ionisation energies of transition metals' compounds (small oxides, carbonyls, Cp compounds and three monofluorides), ωB97M-V is off by a mean of 0.22 eV (2.9%), which passes the limit of 5% that was set beforehand, as do its trends."], "members": [{"member": "Mo(CO)(NO)", "note": "The quartet of Mo(CO)(NO) lies too close to its doublet to be sure of its spin. In the reference determinant of CCSD(T), Mo(CO)(NO) is a mixture of spins (⟨S²⟩ is 1.12, against 0.75 for a pure doublet), which makes CCSD(T) and B2GP-PLYP-D3(BJ) less sure. Its own record has more doubts.", "ωB97M-V": 6.89, "PBE0-D3(BJ)": 7.15, "r²SCAN-D4": 7.31, "B2GP-PLYP-D3(BJ)": 7.19, "CCSD(T)": 7.23}, {"member": "Mo(CO)2(NO)", "note": "In the reference determinant of CCSD(T), Mo(CO)2(NO) is a mixture of spins (⟨S²⟩ is 0.92, against 0.75 for a pure doublet), which makes CCSD(T) and B2GP-PLYP-D3(BJ) less sure.", "ωB97M-V": 6.55, "PBE0-D3(BJ)": 6.79, "r²SCAN-D4": 6.9, "B2GP-PLYP-D3(BJ)": 6.04, "CCSD(T)": 6.62}], "agreement": {"margin": 0.05, "all methods": {"on_each_member's_sign": {"agree": 2, "disagree": 0}, "on_each_pair's_order": {"agree": 1, "disagree": 0}}, "PBE0-D3(BJ) against ωB97M-V": {"on_each_member's_sign": {"agree": 2, "disagree": 0}, "on_each_pair's_order": {"agree": 1, "disagree": 0}, "mean_difference": 0.25, "mean_absolute_difference_as_percent_of_the_mean_size": 3.7, "mean_absolute_difference_in_changes_between_members_as_percent_of_their_mean_size": 5.9}, "r²SCAN-D4 against ωB97M-V": {"on_each_member's_sign": {"agree": 2, "disagree": 0}, "on_each_pair's_order": {"agree": 1, "disagree": 0}, "mean_difference": 0.385, "mean_absolute_difference_as_percent_of_the_mean_size": 5.7, "mean_absolute_difference_in_changes_between_members_as_percent_of_their_mean_size": 20.6}, "B2GP-PLYP-D3(BJ) against ωB97M-V": {"on_each_member's_sign": {"agree": 2, "disagree": 0}, "on_each_pair's_order": {"agree": 1, "disagree": 0}, "mean_difference": -0.105, "mean_absolute_difference_as_percent_of_the_mean_size": 6.0, "mean_absolute_difference_in_changes_between_members_as_percent_of_their_mean_size": 238.2}, "CCSD(T) against ωB97M-V": {"on_each_member's_sign": {"agree": 2, "disagree": 0}, "on_each_pair's_order": {"agree": 1, "disagree": 0}, "mean_difference": 0.205, "mean_absolute_difference_as_percent_of_the_mean_size": 3.1, "mean_absolute_difference_in_changes_between_members_as_percent_of_their_mean_size": 79.4}}}, {"quantity": "the adiabatic electron affinity, in eV", "methods_and_checks": ["Single points in PySCF, in a triple-zeta basis with diffuse functions (quadruple zeta for CCSD(T)), on ωB97X-D3(BJ) structures, with a shared spin–orbit shift and, unless the value is vertical, zero-point energy. A member may never have been made. Each ion has the lowest form that any start reached. Other isomers weren't searched for, and may lie lower. The check that follows covers only the members that are marked as within it. On 36 measured adiabatic electron affinities of transition metals' compounds (mostly oxides and carbonyls, with only two halides), ωB97M-V is off by a mean of 0.20 eV (9.8%), which passes the limit of 12% that was set beforehand, as do its trends."], "members": [{"member": "Mo(CO)(NO)", "note": "The double hybrid lies 0.69 eV outside the other functionals' range for this value. Either side may be wrong, as where one determinant describes a species badly. The quartet of Mo(CO)(NO) lies too close to its doublet to be sure of its spin. Its own record has more doubts.", "ωB97M-V": 1.17, "PBE0-D3(BJ)": 1.21, "r²SCAN-D4": 1.26, "B2GP-PLYP-D3(BJ)": 1.95, "CCSD(T)": 1.47}, {"member": "Mo(CO)2(NO)", "note": "ωB97M-V is 0.36 eV from CCSD(T) for this value, so the main value is unsure. The double hybrid lies 0.81 eV outside the other functionals' range for this value. Either side may be wrong, as where one determinant describes a species badly. Its own record has more doubts.", "ωB97M-V": 1.57, "PBE0-D3(BJ)": 1.66, "r²SCAN-D4": 1.72, "B2GP-PLYP-D3(BJ)": 2.53, "CCSD(T)": 1.93}], "agreement": {"margin": 0.05, "all methods": {"on_each_member's_sign": {"agree": 2, "disagree": 0}, "on_each_pair's_order": {"agree": 1, "disagree": 0}}, "PBE0-D3(BJ) against ωB97M-V": {"on_each_member's_sign": {"agree": 2, "disagree": 0}, "on_each_pair's_order": {"agree": 1, "disagree": 0}, "mean_difference": 0.065, "mean_absolute_difference_as_percent_of_the_mean_size": 4.7, "mean_absolute_difference_in_changes_between_members_as_percent_of_their_mean_size": 12.5}, "r²SCAN-D4 against ωB97M-V": {"on_each_member's_sign": {"agree": 2, "disagree": 0}, "on_each_pair's_order": {"agree": 1, "disagree": 0}, "mean_difference": 0.12, "mean_absolute_difference_as_percent_of_the_mean_size": 8.8, "mean_absolute_difference_in_changes_between_members_as_percent_of_their_mean_size": 15.0}, "B2GP-PLYP-D3(BJ) against ωB97M-V": {"on_each_member's_sign": {"agree": 2, "disagree": 0}, "on_each_pair's_order": {"agree": 1, "disagree": 0}, "mean_difference": 0.87, "mean_absolute_difference_as_percent_of_the_mean_size": 63.5, "mean_absolute_difference_in_changes_between_members_as_percent_of_their_mean_size": 45.0}, "CCSD(T) against ωB97M-V": {"on_each_member's_sign": {"agree": 2, "disagree": 0}, "on_each_pair's_order": {"agree": 1, "disagree": 0}, "mean_difference": 0.33, "mean_absolute_difference_as_percent_of_the_mean_size": 24.1, "mean_absolute_difference_in_changes_between_members_as_percent_of_their_mean_size": 15.0}}}, {"quantity": "the peak of the total cross section for ionisation by electrons, in Å²", "methods_and_checks": ["The binary-encounter-Bethe (BEB) model, on PySCF's Hartree–Fock orbitals with its threshold moved to DFT's ionisation energy, or on G₀W₀'s levels from ωB97X-D3(BJ). Both have core potentials beyond Ne. On 1 measured peak cross section of a transition metal's compound, BEB on Hartree–Fock's levels is off by 0.30 Å² (2.0%), but that is too few to judge."], "members": [{"member": "Mo(CO)(NO)", "note": "The quartet of Mo(CO)(NO) lies too close to its doublet to be sure of its spin. In the reference determinant of CCSD(T), Mo(CO)(NO) is a mixture of spins (⟨S²⟩ is 1.12, against 0.75 for a pure doublet), which makes CCSD(T) and B2GP-PLYP-D3(BJ) less sure.", "BEB on Hartree–Fock's levels": 10.8, "BEB on G₀W₀'s levels": 13.7}, {"member": "Mo(CO)2(NO)", "note": "In the reference determinant of CCSD(T), Mo(CO)2(NO) is a mixture of spins (⟨S²⟩ is 0.92, against 0.75 for a pure doublet), which makes CCSD(T) and B2GP-PLYP-D3(BJ) less sure.", "BEB on Hartree–Fock's levels": 13.1, "BEB on G₀W₀'s levels": 16.0}], "agreement": {"BEB on G₀W₀'s levels against BEB on Hartree–Fock's levels": {"on_each_member's_sign": {"agree": 2, "disagree": 0}, "on_each_pair's_order": {"agree": 1, "disagree": 0}, "mean_difference": 2.9, "mean_absolute_difference_as_percent_of_the_mean_size": 24.3, "mean_absolute_difference_in_changes_between_members_as_percent_of_their_mean_size": 0.0}}}, {"quantity": "the mean static electronic polarisability, in Å³", "methods_and_checks": ["ωB97M-V without its VV10 term, in PySCF, with all electrons in x2c-TZVPPall and diffuse functions. The polarisability is the electronic part alone, from the dipole in small static fields. The check that follows covers only the members that are marked as within it. On 16 measured polarisabilities (of hydrides, halides, three metallocenes and OsO4), ωB97M-V is off by a mean of 0.31 Å³ (3.6%), which passes the limit of 6% that was set beforehand, as do its trends."], "members": [{"member": "Mo(CO)(NO)", "note": "The quartet of Mo(CO)(NO) lies too close to its doublet to be sure of its spin. In the reference determinant of CCSD(T), Mo(CO)(NO) is a mixture of spins (⟨S²⟩ is 1.12, against 0.75 for a pure doublet), which makes CCSD(T) and B2GP-PLYP-D3(BJ) less sure.", "ωB97M-V": 12.9}, {"member": "Mo(CO)2(NO)", "note": "In the reference determinant of CCSD(T), Mo(CO)2(NO) is a mixture of spins (⟨S²⟩ is 0.92, against 0.75 for a pure doublet), which makes CCSD(T) and B2GP-PLYP-D3(BJ) less sure.", "ωB97M-V": 14.2}]}]}